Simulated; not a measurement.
{"formula": "AgAs3O8", "space_group": "C2/m", "property": "spin–orbit splittings at the band edges", "method": {"name": "r²SCAN with spin–orbit coupling", "program": "dft", "known_error": "In our tests on 11 semiconductors with no atom heavier than tellurium, r²SCAN's split-off energies were typically 5% under the measured ones (in Carrier and Wei, arXiv:cond-mat/0403409), while its gaps are usually too narrow, and its spin splittings have had only one test against measurement (Sakano et al., arXiv:1205.3005)."}, "notes": ["The bands, and so the gap, were made self-consistent with spin–orbit coupling, with no atom moved.", "The crystal has an inversion, which with time reversal keeps every level twofold, so no band's spins are split.", "Coordinates of k are in the reciprocal axes of the conventional cell.", "The remaining notes are on the crystal's structure and ground state.", "r²SCAN puts Cu's and Ag's filled d levels too high, so such a compound's gap is typically 0.8 to 1.5 eV too narrow, and can close."], "structure": {"cell": {"a": 7.931, "b": 5.252, "c": 7.601, "beta": 88.77}, "sites": [["Ag", "2a", 0, 0, 0], ["As", "2c", 0, 0, 0.5], ["As", "4i", 0.3499, 0, 0.7033], ["O", "4i", 0.2261, 0, 0.5208], ["O", "4i", 0.2708, 0, 0.9022], ["O", "8j", 0.0173, 0.2414, 0.3249]], "relaxed_in": "r²SCAN", "starting_structure": "a calculated one from the Open Quantum Materials Database"}, "values": {"r²SCAN_gap_without_the_coupling_eV": 1.08, "r²SCAN_gap_with_the_coupling_eV": 1.03, "valence_top_at": "zone-boundary point k = (0, 0, 0.5)", "conduction_bottom_at": "Γ", "valence_spin_splitting_meV": 0, "valence_spin_splitting_coefficient_α_eV_Å": 0, "conduction_spin_splitting_meV": 0, "conduction_spin_splitting_coefficient_α_eV_Å": 0}, "ground_state": {"method": "r²SCAN", "program": "dft", "energy_above_hull_meV_per_atom": 39, "magnetic_order": "none"}, "notes_on_the_results": {"notes": ["Without the coupling, neither edge is a threefold level that lies clear of the other bands, so no split-off energy is given."]}, "run_times": {"this_property": ["r²SCAN+SOC single point with band energies (12 atoms, 64 k-points, with a search for the band edges over many further k-points): 12 s on 16 vCPUs (AMD EPYC)."]}}